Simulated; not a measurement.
{"formula": "Cs2KEuF6", "space_group": "P-1", "property": "band gap", "method": {"name": "HSE06, without phonons or spin–orbit coupling", "program": "dft", "known_error": "We have no test on trivalent europium, whose empty 4f level may set the gap, and in our tests on three chalcogenides of divalent europium, whose gaps start from 4f levels, HSE06 was 1 to 1.5 eV narrower than the measured gap."}, "notes": ["The least direct gap is taken within one spin.", "HSE06 with spin–orbit coupling isn't set up here for magnets.", "Spin–orbit coupling, which is left out, splits a partly filled f shell, and may change this gap markedly.", "Coordinates of k are in the reciprocal axes of the conventional cell.", "The remaining notes are on the crystal's structure and ground state.", "r²SCAN puts Eu's filled 4f levels too high, which narrows the gap of a compound of divalent Eu or closes it, and its volume can be 5% too small. It also binds trivalent Eu too weakly, by about 0.6 eV for each Eu atom beyond its usual error, in our test against measurement.", "r²SCAN can choose the wrong magnetic order, or give one to a crystal that really has none."], "caution": "The crystal's structure or ground state is in some doubt; see the notes after the results.", "values": {"band_gap_eV": 5.29, "gap_type": "indirect, but nearly direct", "valence_top_at": "Γ", "conduction_bottom_at": "zone-boundary point k = (0, 0.5, 0)", "least_direct_gap_eV": 5.31, "least_direct_gap_at": "Γ", "band_gap_with_spin_orbit_eV": null}, "structure": {"cell": {"a": 6.727, "b": 6.672, "c": 6.766, "alpha": 120.16, "beta": 119.48, "gamma": 90.26}, "sites": [["Cs", "2i", 0.2527, 0.7442, 0.4982], ["K", "1a", 0, 0, 0], ["Eu", "1e", 0.5, 0.5, 0], ["F", "2i", 0.2108, 0.2998, 0.9714], ["F", "2i", 0.2948, 0.2831, 0.5377], ["F", "2i", 0.305, 0.767, -0.0115]], "relaxed_in": "r²SCAN", "starting_structure": "a guess, made by putting other elements into another crystal's structure, and relaxing or resizing it with learned potentials"}, "ground_state": {"method": "r²SCAN", "program": "dft", "energy_above_hull_meV_per_atom": 0, "band_gap_eV": 0.98, "magnetic_order": "ferromagnetic", "kind_of_order_is_decided_in_this_method": false}, "notes_on_the_results": {"notes": ["Both edges belong to the majority spin.", "The remaining notes are on the crystal's structure and ground state.", "Its Eu has a moment of about 6 μB, which marks it as trivalent, or nearly so. The real trivalent ion has no moment in its ground state, since its orbital moment, which is left out here, cancels its spin. r²SCAN also puts its one empty majority-spin 4f level at or just above the Fermi level, which closes any real gap or makes it far too narrow.", "The magnetic order is undecided, since the lowest states are too close to rank with confidence."]}, "run_times": {"this_property": ["HSE06 single point with band energies (10 atoms, 3×3×3 k-mesh, bands at 8 k-points, spin-polarised): 37 s on 16 vCPUs (Intel Xeon)."]}}